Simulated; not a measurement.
{"material": "amorphous SiO₂/largely crystalline HfO₂ with an oxide layer of 75% La and 25% Li", "family": "dipole layers between amorphous silica and largely crystalline hafnia", "design": {"dopant": "La", "codopant": "Li", "share": 25}, "added_cations_1e14_per_cm2": {"La": 5.44, "Li": 1.81}, "method": "Learned potentials made this structure. NEP89 quenched the two films, and PET-MAD relaxed them, and then, with every mass set to 25 u, melted the middle of the stack at 5000 K, held it at 3200 K for 4.5 ps, cooled it to 1400 K in 9 ps and then to 100 K, and relaxed it. r²SCAN at 500 eV (PAW, Γ point, dipole correction) then relaxed it for up to 12 steps, towards 0.12 eV/Å. Atoms tagged 0 stayed where the potentials put them, and those tagged 2 moved as one body. The undoped stacks' and crystalline oxides' values were calculated beforehand in the DFT code, with the same PAW files. A threshold shift is the vacuum step of a blank, which is the same stack with a layer of HfO₂, less this stack's.", "check_against_measurements": "This method missed its check: for six elements, differences between mean shifts were 0.32 V off, where 0.25 was allowed and predicting no change gives 0.44. That supports a large change's direction, and not its size. The other quantities are unchecked. No measured shift was compared for Li.", "limits": "There is no silicon channel, gate metal or fixed charge, and the layer was put at the interface by hand. The potentials have no explicit long-range electrostatics. PET-MAD's energies favour large dipoles more than r²SCAN's do, so it probably exaggerates differences between layers. The slab's free faces can set its gap. The melt's height is fixed by an assumed volume for each oxide, which the added thickness mostly repeats.", "note": "This is one small glass. Its step scatters from glass to glass by 0.6 to 1.2 V, depending on the layer, so only the mean of many is a prediction. A state's shares are as the DFT code divides it among the atoms, and another division would give other shares.", "zero_of_the_shifts": "The blank only adds HfO₂ to HfO₂, which should shift nothing, yet its vacuum step lies 0.26 ± 0.05 V from that of the stack with no layer, for an unknown cause. So the zero of these shifts is unsure by about that much, and those from the blank were mostly more negative than the measured ones.", "threshold_shift_of_all_cells_V": {"mean": -0.738, "standard_error": 0.068, "cells": 127, "mean_from_the_stack_with_no_layer": -0.471}, "r2SCAN": {"vacuum_step_hafnia_less_silica_eV": -0.376, "slab_gap_eV": 4.097, "highest_filled_state_shares": {"O": 0.95, "Si": 0.0, "Hf": 0.04, "Li": 0.0, "La": 0.0}, "lowest_empty_state_shares": {"O": 0.39, "Si": 0.09, "Hf": 0.11, "Li": 0.0, "La": 0.4}, "threshold_shift_V": -1.216, "largest_force_left_eV_per_angstrom": 0.098, "dopants": {"La": {"effective_coordination_number": 5.38, "oxygen_bond_angstrom": 2.43, "share_of_its_oxygens_on_Si": 0.33, "share_of_its_oxygens_on_Hf": 0.78}, "Li": {"effective_coordination_number": 3.81, "oxygen_bond_angstrom": 1.956, "share_of_its_oxygens_on_Si": 0.62, "share_of_its_oxygens_on_Hf": 1.0}}, "Si_O_Si_bridges": 40, "oxygens_on_one_Si": 16, "O_O_bonds": 0}, "structure_from_the_learned_potentials": {"cell_angstrom": [10.5, 10.5, 29.0], "elements": "O O O Si O Si O Si O O O Si Si O Si O Si O O Si O O O Si Si O O O Si Si O Si O Si O Si O Si O Si O O Si O Si O O O O Si O O O O O O O O O O Si O Si O Si O O O O O Si O O O O O Hf O Hf Hf Hf Hf O O O O Hf O O Hf O O Hf O O Hf O O Hf O O O Hf O O O O Hf O Hf Hf O O O Hf O Hf O Hf O Hf O O Hf O O O O O O O O O O Hf Hf O Hf O Hf O O Hf O O Li O O O La O O O O O La La Li O La La La", "tags": "000101100101110000010110110111000110101010011011010010101100001101010001111121112211212122222212221121112121221222111212111222212112112122122112111111111111111111", "positions_angstrom": [[5.747, 2.725, 7.678], [1.735, 3.892, 5.71], [0.318, 4.396, 7.856], [6.099, 3.265, 9.187], [6.294, 5.914, 7.539], [2.043, 2.97, 11.241], [8.558, 1.593, 12.31], [0.259, 4.372, 6.229], [9.318, 0.576, 5.448], [10.079, 10.451, 17.036], [5.131, 6.697, 5.443], [6.816, 2.997, 16.334], [1.25, 5.173, 9.037], [8.789, 8.298, 12.041], [8.843, 1.992, 6.108], [10.344, 5.91, 5.826], [7.461, 5.685, 8.641], [9.013, 8.357, 6.088], [1.593, 8.544, 7.812], [5.862, 5.832, 10.838], [6.5, 4.325, 5.488], [4.694, 6.928, 10.473], [4.635, 10.453, 11.301], [5.953, 2.95, 6.089], [1.108, 8.077, 9.29], [5.403, 8.322, 12.938], [3.918, 0.04, 8.675], [1.442, 4.083, 10.207], [0.511, 9.189, 16.67], [3.694, 7.214, 9.233], [9.634, 3.344, 5.618], [9.035, 6.769, 6.29], [1.346, 0.962, 8.481], [9.962, 1.217, 11.642], [0.023, 10.323, 12.313], [6.416, 5.857, 5.909], [0.136, 8.927, 10.217], [2.049, 9.017, 6.33], [5.354, 4.421, 10.131], [10.226, 0.905, 8.511], [7.167, 4.288, 15.461], [4.352, 7.884, 7.781], [3.193, 3.701, 6.438], [0.475, 6.573, 9.35], [3.68, 3.571, 13.869], [0.735, 9.336, 5.472], [2.774, 5.879, 9.003], [7.149, 6.427, 10.016], [9.304, 1.963, 7.677], [4.34, 0.938, 10.089], [8.743, 6.346, 7.863], [9.842, 10.011, 7.785], [4.427, 0.09, 14.142], [4.4, 3.028, 5.525], [5.263, 3.134, 16.808], [3.531, 5.275, 6.919], [2.618, 8.202, 10.009], [0.748, 2.212, 11.833], [7.236, 1.981, 5.773], [2.794, 10.474, 6.437], [9.833, 9.723, 6.184], [7.792, 6.409, 5.335], [10.325, 8.778, 11.84], [0.626, 8.191, 17.948], [3.943, 6.858, 6.545], [9.74, 1.048, 10.033], [7.516, 4.09, 8.958], [6.345, 5.842, 12.361], [2.828, 7.73, 5.732], [3.059, 2.506, 7.56], [2.815, 0.906, 7.79], [5.736, 1.881, 10.009], [8.497, 0.287, 19.095], [7.168, 9.26, 14.48], [7.743, 2.769, 17.673], [7.834, 7.86, 17.557], [0.452, 5.586, 23.235], [9.119, 5.706, 19.688], [7.62, 6.146, 16.37], [7.299, 1.756, 19.553], [2.202, 8.25, 22.13], [7.45, 5.586, 23.235], [0.84, 5.162, 18.724], [3.106, 1.971, 10.478], [7.452, 6.839, 21.651], [5.689, 7.723, 19.93], [9.201, 8.25, 22.133], [2.409, 2.777, 19.871], [7.449, 4.115, 21.847], [5.698, 2.999, 22.137], [0.45, 9.365, 21.847], [9.199, 4.438, 23.662], [7.452, 0.334, 23.241], [7.449, 1.588, 21.659], [2.24, 7.631, 20.016], [0.451, 0.333, 23.241], [5.705, 9.687, 23.662], [2.201, 4.436, 23.665], [0.343, 6.944, 19.49], [9.449, 5.35, 16.675], [7.453, 9.367, 21.844], [10.425, 8.408, 15.403], [7.603, 7.033, 19.439], [5.093, 10.084, 16.577], [5.696, 1.631, 23.613], [4.145, 5.015, 14.438], [2.199, 6.879, 23.603], [9.498, 4.192, 18.384], [5.7, 6.882, 23.605], [3.949, 5.586, 23.233], [3.958, 6.823, 19.437], [3.947, 4.113, 21.845], [9.199, 9.685, 23.665], [9.202, 1.629, 23.613], [7.338, 7.612, 13.161], [9.22, 8.174, 20.043], [5.208, 8.836, 14.969], [2.198, 1.626, 23.616], [3.804, 6.297, 16.035], [5.698, 4.441, 23.659], [4.007, 1.575, 19.598], [3.98, 5.322, 18.122], [5.726, 0.564, 19.025], [2.198, 2.996, 22.14], [0.45, 6.838, 21.65], [3.951, 6.839, 21.65], [2.203, 9.684, 23.66], [6.71, 1.565, 15.494], [9.203, 6.88, 23.607], [3.86, 7.817, 17.665], [5.592, 2.972, 20.0], [0.45, 1.586, 21.658], [6.976, 5.488, 18.208], [3.462, 1.426, 17.489], [9.199, 2.998, 22.139], [3.402, 9.769, 17.737], [3.948, 1.587, 21.658], [5.703, 8.25, 22.131], [9.08, 2.85, 19.995], [3.953, 0.334, 23.24], [3.955, 9.366, 21.847], [8.37, 6.578, 14.444], [4.512, 1.5, 15.713], [0.451, 4.113, 21.848], [2.004, 9.802, 16.414], [5.559, 4.248, 18.446], [2.765, 10.423, 19.478], [3.401, 7.855, 14.79], [0.936, 7.856, 12.565], [6.456, 0.918, 12.913], [1.975, 5.585, 16.011], [2.785, 3.703, 12.498], [5.808, 6.953, 15.627], [5.084, 2.748, 13.636], [2.958, 2.708, 15.059], [0.278, 6.416, 14.713], [7.826, 10.121, 16.981], [6.038, 4.682, 13.929], [0.215, 2.693, 17.818], [3.237, 8.871, 12.468], [0.251, 0.906, 19.275], [2.213, 3.667, 17.492]]}, "structure_after_r2SCAN": {"cell_angstrom": [10.5, 10.5, 29.0], "elements": "O O O Si O Si O Si O O O Si Si O Si O Si O O Si O O O Si Si O O O Si Si O Si O Si O Si O Si O Si O O Si O Si O O O O Si O O O O O O O O O O Si O Si O Si O O O O O Si O O O O O Hf O Hf Hf Hf Hf O O O O Hf O O Hf O O Hf O O Hf O O Hf O O O Hf O O O O Hf O Hf Hf O O O Hf O Hf O Hf O Hf O O Hf O O O O O O O O O O Hf Hf O Hf O Hf O O Hf O O Li O O O La O O O O O La La Li O La La La", "tags": "000101100101110000010110110111000110101010011011010010101100001101010001111121112211212122222212221121112121221222111212111222212112112122122112111111111111111111", "positions_angstrom": [[5.747, 2.725, 7.678], [1.735, 3.892, 5.71], [0.318, 4.396, 7.856], [6.099, 3.258, 9.183], [6.294, 5.914, 7.539], [2.044, 2.948, 11.198], [8.584, 1.547, 12.31], [0.259, 4.372, 6.229], [9.318, 0.576, 5.448], [10.039, 10.308, 16.87], [5.131, 6.697, 5.443], [6.814, 2.848, 16.164], [1.24, 5.176, 9.038], [8.734, 8.359, 11.945], [8.843, 1.992, 6.108], [10.344, 5.91, 5.826], [7.461, 5.685, 8.641], [9.013, 8.357, 6.088], [1.593, 8.544, 7.812], [5.828, 5.812, 10.804], [6.5, 4.325, 5.488], [4.678, 6.909, 10.436], [4.643, 10.42, 11.26], [5.953, 2.95, 6.089], [1.095, 8.071, 9.286], [5.398, 8.266, 12.828], [3.918, 0.04, 8.675], [1.438, 4.06, 10.174], [0.484, 9.073, 16.453], [3.673, 7.223, 9.224], [9.634, 3.344, 5.618], [9.035, 6.769, 6.29], [1.346, 0.962, 8.481], [9.984, 1.19, 11.638], [0.082, 10.294, 12.271], [6.416, 5.857, 5.909], [0.096, 8.939, 10.153], [2.049, 9.017, 6.33], [5.325, 4.412, 10.08], [10.226, 0.905, 8.511], [7.17, 4.141, 15.3], [4.352, 7.884, 7.781], [3.193, 3.701, 6.438], [0.457, 6.566, 9.356], [3.712, 3.462, 13.76], [0.735, 9.336, 5.472], [2.75, 5.891, 8.98], [7.131, 6.426, 10.008], [9.304, 1.963, 7.677], [4.351, 0.925, 10.078], [8.743, 6.346, 7.863], [9.842, 10.011, 7.785], [4.382, -0.043, 14.037], [4.4, 3.028, 5.525], [5.27, 2.981, 16.665], [3.531, 5.275, 6.919], [2.601, 8.205, 10.0], [0.752, 2.21, 11.819], [7.236, 1.981, 5.773], [2.794, 10.474, 6.437], [9.833, 9.723, 6.184], [7.792, 6.409, 5.335], [10.292, 8.766, 11.777], [0.656, 8.059, 17.716], [3.943, 6.858, 6.545], [9.744, 1.048, 10.026], [7.516, 4.09, 8.958], [6.313, 5.761, 12.313], [2.828, 7.73, 5.732], [3.059, 2.506, 7.56], [2.815, 0.906, 7.79], [5.747, 1.867, 9.992], [8.485, 0.18, 18.963], [7.154, 9.152, 14.395], [7.764, 2.606, 17.476], [7.799, 7.714, 17.385], [0.449, 5.482, 23.04], [9.144, 5.586, 19.526], [7.604, 6.01, 16.2], [7.298, 1.666, 19.376], [2.2, 8.147, 21.935], [7.448, 5.483, 23.04], [0.83, 5.066, 18.51], [3.101, 1.945, 10.44], [7.45, 6.736, 21.456], [5.69, 7.586, 19.73], [9.198, 8.146, 21.938], [2.413, 2.673, 19.672], [7.447, 4.012, 21.652], [5.695, 2.896, 21.942], [0.448, 9.262, 21.652], [9.197, 4.335, 23.467], [7.45, 0.231, 23.046], [7.446, 1.485, 21.464], [2.242, 7.534, 19.814], [0.448, 0.23, 23.046], [5.703, 9.584, 23.467], [2.198, 4.333, 23.469], [0.348, 6.84, 19.293], [9.448, 5.249, 16.472], [7.451, 9.264, 21.648], [10.417, 8.307, 15.173], [7.611, 6.882, 19.267], [5.045, 9.958, 16.453], [5.693, 1.528, 23.418], [4.211, 4.876, 14.354], [2.196, 6.776, 23.407], [9.486, 4.092, 18.19], [5.698, 6.778, 23.41], [3.947, 5.483, 23.038], [3.957, 6.71, 19.255], [3.945, 4.01, 21.65], [9.196, 9.582, 23.47], [9.2, 1.526, 23.418], [7.321, 7.55, 13.044], [9.218, 8.052, 19.833], [5.204, 8.703, 14.872], [2.196, 1.523, 23.42], [3.785, 6.176, 15.894], [5.696, 4.337, 23.464], [4.007, 1.455, 19.413], [3.987, 5.216, 17.922], [5.731, 0.473, 18.828], [2.196, 2.893, 21.944], [0.448, 6.735, 21.454], [3.948, 6.736, 21.454], [2.201, 9.581, 23.465], [6.694, 1.416, 15.326], [9.201, 6.776, 23.412], [3.842, 7.704, 17.484], [5.586, 2.872, 19.81], [0.448, 1.483, 21.462], [7.034, 5.295, 18.04], [3.427, 1.294, 17.333], [9.196, 2.895, 21.943], [3.319, 9.64, 17.572], [3.945, 1.484, 21.462], [5.701, 8.147, 21.935], [9.077, 2.753, 19.802], [3.95, 0.23, 23.045], [3.953, 9.263, 21.651], [8.346, 6.467, 14.276], [4.49, 1.359, 15.584], [0.448, 4.01, 21.652], [1.97, 9.718, 16.202], [5.55, 4.129, 18.261], [2.725, 10.317, 19.316], [3.398, 7.741, 14.637], [0.882, 7.782, 12.435], [6.474, 0.779, 12.822], [1.977, 5.44, 15.797], [2.802, 3.7, 12.418], [5.794, 6.822, 15.484], [5.087, 2.623, 13.47], [2.961, 2.578, 14.907], [0.247, 6.26, 14.551], [7.79, 9.996, 16.874], [6.069, 4.538, 13.795], [0.193, 2.586, 17.62], [3.17, 8.88, 12.491], [0.242, 0.82, 19.101], [2.202, 3.545, 17.322]]}, "run_times": ["melt and quench of 2 cells with the learned potential PET-MAD, 64 runs (162 atoms): 2,010 to 5,324 s each on 4 vCPUs (AMD EPYC, Intel Xeon).", "r²SCAN relaxation, 127 runs (162 atoms): 122 to 1,111 s each on 16 vCPUs (AMD EPYC, Intel Xeon).", "HSE06 single point, 4 runs (162 atoms): 418 to 564 s each on 16 vCPUs (AMD EPYC)."]}